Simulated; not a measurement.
{"formula": "LiPd2Sn", "space_group": "Fm-3m", "property": "optical response and colour of a metal", "method": {"name": "r²SCAN", "program": "dft", "known_error": "In our tests on 21 metals, its reflectance near 633 nm missed the measured one by 4 percentage points in the median, but by 19 to 28 in copper, TiN and AuAl₂, and in an earlier test by 38 in VN."}, "notes": ["The spectrum is that of independent particles, without local fields or spin–orbit coupling. The free electrons' damping isn't calculated, but taken as 0.1 eV. The transitions between bands are smeared by 0.1 eV, and their lifetimes, which would smooth peaks and dips, are left out.", "A reflectance is a flat surface's at normal incidence, and the colour is that of its mirror reflection in daylight. They and ε are means over polarisations. The film is free-standing and has that mean ε, and the sunlight is AM1.5G. The sphere is far smaller than the wavelength, and a value for a range is a mean over photon energy.", "The lowest plasmon is taken as the first energy at which ε₁ rises through zero with an ε₂ under 2, or under 5 if that zero is sharp. The strongest peak of energy loss can lie far higher. Over 8 eV ε₁ often grazes zero, so the plasmon can be many eV wide, and another zero could have counted. Its energy hasn't been tested against measurement."], "structure": {"cell": {"a": 6.293}, "sites": [["Li", "4a", 0, 0, 0], ["Pd", "8c", 0.25, 0.25, 0.25], ["Sn", "4b", 0.5, 0.5, 0.5]], "relaxed_in": "r²SCAN", "starting_structure": "a measured one from the Crystallography Open Database"}, "values": {"unscreened_plasma_energy_of_free_electrons_eV": 7.63, "lowest_plasmon_eV": 12.51, "interband_onset_eV": null, "reflectance_percent": {"450 nm": 35, "550 nm": 54, "633 nm": 73, "650 nm": 76}, "permittivity_at_633_nm": {"ε1": -7.4, "ε2": 4.2}, "interband_ε2": {"0.5 eV": 26, "0.75 eV": 7.1, "1 eV": 3.1, "1.25 eV": 1.9, "1.5 eV": 1.6, "2 eV": 3.6, "3 eV": 5.8, "5 eV": 5.7}, "plasmonic_quality_−ε1/ε2_at_633_nm": 1.8, "colour_CIELAB": {"L*": 79, "a*": 8, "b*": 22, "C*": 24}, "sunlight_absorbed_by_an_opaque_piece_percent": 26, "daylight_through_a_10_nm_film_percent": 59, "absorption_of_a_small_sphere_in_water_um2_per_um3": {"400 to 700 nm": 40, "700 to 1350 nm": 2.1}, "mean_interband_ε2_from_800_to_2500_nm": 5.5}, "ground_state": {"method": "r²SCAN", "program": "dft", "energy_above_hull_meV_per_atom": 0, "magnetic_order": "none"}, "notes_on_the_results": {"notes": ["The mean ε₁ first rises through zero at 2.94 eV, but with an ε₂ of 5.9 that is too damped to count as a plasmon. The lowest zero that is sharp, or has little loss, is the plasmon at 12.51 eV.", "Up to 8 eV, the mean ε₂ of the transitions between bands has a local peak of 8.4 at 4.4 eV. It is already over 1 at 0.3 eV, the lowest energy that is looked at, so no onset is given. A clear window, in which it stays under 1 just above the plasmon, is looked for only where the plasmon lies under 5 eV.", "Between 0.5 and 5 eV, a small sphere of it in water absorbs with its most prominent peak at 2.30 eV, where its cross-section for each volume is 54 μm² per μm³ and ε is −3.4 + 4.6i. By 5 eV that cross-section has risen further, to 77. The sphere's plasmon needs ε₁ near −3.5 and a small ε₂."]}, "run_times": {"this_property": ["r²SCAN single point with independent-particle optics (4 atoms, 1,024 k-points, 30 empty bands): 48 s on 4 vCPUs (AMD EPYC)."]}}